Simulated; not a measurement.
{"formula": "FeTe", "space_group": "P4/nmm", "property": "the elastic constants, and the bulk, shear and Young's moduli", "method": {"name": "small strains, starting from the crystal as relaxed in BLYP", "program": "our DFT code", "run_in": "BLYP", "as_run": ["Our DFT code strained the relaxed crystal, in BLYP."], "by_quantity": ["elastic constant C₁₁, elastic constant C₁₂, elastic constant C₁₃, elastic constant C₃₃, elastic constant C₄₄, elastic constant C₆₆: BLYP; from a calculation that gave no moduli"], "in_general": "The cell is strained slightly along each independent direction, its atoms are relaxed, and the elastic constants are read from the stresses, in the ground state's own method and magnetic order. The moduli are Hill's means for a dense polycrystal at 0 K. They say how a perfect crystal gives at first, and nothing of when it yields or breaks. Our DFT code, VASP or ABINIT gives the forces and stresses, and our own scripts fit the constants to them. Outside our DFT code they also relax the atoms, and they correct VASP's stress for its cutoff.", "caveats": ["The ground state's runs didn't search the filling of the open d or f shell, so a state of lower energy, perhaps with a gap, may have been missed.", "Real crystals have extra Fe between the layers, as in Fe₁.₀₅Te. It is left out here."]}, "notes": ["Our DFT code strained the relaxed crystal, in BLYP."], "caution": "Some of these results are doubtful; see the notes after them.", "structure": {"origin_choice": 2, "cell": {"a": 4.03, "c": 14.272}, "sites": [["Fe", "2a", 0.75, 0.25, 0], ["Te", "2c", 0.25, 0.25, 0.1168]], "relaxed_in": "BLYP", "starting_structure": "a calculated one from the Materials Project"}, "values": {"bulk_modulus_in_GPa": null, "shear_modulus_in_GPa": null, "Young's_modulus_in_GPa": null}, "notes_on_the_results": {"notes": ["Elastic constants in GPa (atoms relaxed under strains of about 1%, x along a and y in the plane of a and b, averaged over magnetic domains): C₁₁ = 23.4, C₁₂ = −1.7, C₁₃ = 0.0, C₃₃ = 0.0, C₄₄ = 0.0, C₆₆ = 8.8.", "No moduli are given, since the strain ε₃ costs too little to tell whether the crystal is mechanically stable."], "on_the_method": {"caveats": ["Its layers, chains or molecules are all but unbound in this functional, so its volume probably depends on where the relaxation stopped."]}}, "run_times": {"this_calculation": ["Our DFT code, BLYP relaxation in a fixed cell for the elastic constants, 7 runs (16 atoms, 250 k-points, spin-polarised, cell with vacuum): from 94 s (3 steps) to 6.8 min (4 steps) on 16 vCPUs, summing to 30 min."]}}